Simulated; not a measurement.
{"formula": "Cr3Fe2Si2", "space_group": "R3m", "property": "plasma frequency and Fermi velocity", "method": {"name": "r²SCAN", "program": "The DFT code and BoltzTraP2 26.3.1", "known_error": "In our tests on 28 metals, its plasma frequencies missed the measured ones by 13% in the median and were mostly too high, most of all in the magnets Fe and FeSn, at 1.7 and 2.6 times the measured."}, "notes": ["BoltzTraP2 interpolated the bands from 290 irreducible k-points. The sums over the Fermi surface are at 300 K, without spin–orbit coupling. The plasma frequency is Drude's, unscreened. All electrons are taken to have one mean free path λ, which isn't calculated. Correlations that make electrons heavier are left out.", "These are the figures of the magnetic order that is given, and can change much with that order.", "The remaining notes are on the crystal's structure and ground state.", "r²SCAN puts the magnetic metals Cr, Fe and Co too low in energy beside many of their compounds, so one that has been made can seem unstable, most of all where that element is among its competing phases.", "r²SCAN can give a metal moments that are too large, or that the real one lacks, and can choose the wrong order."], "values": {"plasma_frequency_eV": 2.31, "rms_fermi_velocity_1e5_m_per_s": 1.88, "resistivity_times_mean_free_path_1e-16_ohm_m2": 21.9, "lowest_plasma_frequency_eV": 1.36, "highest_plasma_frequency_eV": 2.66, "resistivity_times_mean_free_path_along_best_axis_1e-16_ohm_m2": 16.2, "resistivity_times_mean_free_path_along_worst_axis_1e-16_ohm_m2": 72.9, "spin_polarisation_of_current_percent": 21}, "structure": {"cell": {"a": 3.958, "c": 17.356}, "sites": [["Cr", "3a", 0, 0, 0], ["Cr", "3a", 0, 0, 0.2836], ["Cr", "3a", 0, 0, 0.5717], ["Fe", "3a", 0, 0, 0.1416], ["Fe", "3a", 0, 0, 0.718], ["Si", "3a", 0, 0, 0.4246], ["Si", "3a", 0, 0, 0.8555]], "relaxed_in": "r²SCAN", "starting_structure": "a calculated one from the Open Quantum Materials Database"}, "ground_state": {"method": "r²SCAN", "program": "dft", "energy_above_hull_meV_per_atom": 134, "magnetic_order": "ferrimagnetic"}, "notes_on_the_results": {"notes": ["The plasma frequency is 2.66 eV in the ab plane and 1.36 along c, with a root mean square of 2.31.", "The resistivity times λ is 16.2 × 10⁻¹⁶ Ω m² in the ab plane and 72.9 along c, with a harmonic mean of 21.9.", "The mean plasma frequency is 1.80 eV for the majority spin and 1.45 eV for the minority spin, which add in squares. In these sums the two spins have 0.57 and 0.08 states per eV and atom, with root-mean-square velocities of 1.56 and 3.40 × 10⁵ m/s. With one relaxation time, the current's spin polarisation is 21%, in favour of the majority spin."]}, "run_times": {"this_property": ["r²SCAN single point with band energies, 3 runs (7 atoms, 1,350 k-points, spin-polarised): from 14 s (bands at 132 k-points) to 18 s (bands at 320 k-points) on 16 vCPUs (AMD EPYC), summing to 49 s.", "BoltzTraP2, band interpolation and Boltzmann transport, 2 runs (7 atoms, 7 bands): 5 s (132 irreducible k-points) and 5 s (290 irreducible k-points) on 4 vCPUs (AMD EPYC).", "Together these used 14 vCPU-minutes."]}}